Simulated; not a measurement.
{"formula": "K2Cu(SeO4)2·6H2O", "space_group": "P2_1/c", "property": "magnetic ground state among collinear orders", "method": {"name": "r²SCAN", "program": "dft", "known_error": "On insulators without a U in our tests, it told rightly whether a magnet has a net moment or is an antiferromagnet in 124 of 135, missed measured ordered moments by 0.4 μB on average, and gave an order to 9 of 22 that really have none. Its competing phases and elements may have used any of our builds. Put on one zero, their energies agreed within 0.13 meV per atom in nine of ten, but about one magnetic run in fifty ended in another state."}, "notes": ["The moments are spins alone, and a site's is that within a sphere whose radius is about 0.4 of its atom's shortest bond.", "This is the lowest state found from seven collinear starts."], "caution": "Some of these results are doubtful; see the notes after them.", "structure": {"cell": {"a": 6.344, "b": 12.225, "c": 9.08, "beta": 102.75}, "sites": [["K", "4e", 0.3478, 0.1634, 0.6478], ["Cu", "2a", 0, 0, 0], ["H", "4e", 0.0078, 0.1859, 0.8714], ["H", "4e", 0.0765, 0.5979, 0.7562], ["H", "4e", 0.1181, 0.1293, 0.268], ["H", "4e", 0.3279, 0.0887, 0.2231], ["H", "4e", 0.3077, 0.5546, 0.3858], ["H", "4e", 0.3156, 0.6355, 0.5222], ["Se", "4e", 0.2638, 0.6373, 0.0739], ["O", "4e", 0.0194, 0.6781, 0.0855], ["O", "4e", 0.0325, 0.1107, 0.8391], ["O", "4e", 0.1875, 0.1221, 0.1827], ["O", "4e", 0.2555, 0.5718, 0.9148], ["O", "4e", 0.2779, 0.5596, 0.4879], ["O", "4e", 0.368, 0.5555, 0.2156], ["O", "4e", 0.4233, 0.7449, 0.0815]], "relaxed_in": "r²SCAN", "starting_structure": "a measured one from the Crystallography Open Database"}, "values": {"magnetic_order": "ferromagnetic", "kind_of_order_is_decided_in_this_method": false, "net_moment_μB_per_formula_unit": 1.0, "magnetisation_T": 0.034, "site_moments_μB": {"Cu": 0.75}}, "ground_state": {"method": "r²SCAN", "program": "dft", "energy_above_hull_meV_per_atom": 0}, "notes_on_the_results": {"notes": ["The lowest orders that were compared lie within 1 meV per magnetic atom of each other, so in this method the crystal would order only below about 10 K, if at all, unless other pairs of spins couple more strongly.", "The magnetic order is undecided, since the lowest states are too close to rank with confidence. One of them has opposed spins and no net moment, and the values are for another.", "Without a U, the gap in r²SCAN of a compound with moments on an open d shell can be several times too narrow."]}}